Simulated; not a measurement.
{"material": "amorphous Zr₆₀Sr₄₀ oxide", "family": "amorphous high-κ oxides", "design": {"base": "Zr", "second": "Sr", "second_percent": 40, "third": null, "third_percent": 0, "fourth": null, "fourth_percent": 0, "nitrogen": 0}, "nominal_atomic_percent": {"O": 61.54, "Sr": 15.38, "Zr": 23.08}, "method": "The learned potential PET-MAD-S 1.6 cooled 6 melts of about 100 atoms (starting temperature 3700 to 4200 K) at 82 to 93 K/ps, with its pressure corrected to DFT's, to 45% of their starting temperature, and then to 300 K in a few ps. r²SCAN+rVV10 then relaxed each glass's atoms and volume at 0 K. Springs kept the hot anions from pairing. So fast a quench leaves more disorder than a real glass has, and the composition may really crystallise or unmix. VASP then calculated the cells in r²SCAN+rVV10 at one k-point, without spin. A cell counts as relaxed if no force is over 0.15 eV/Å. A learned potential proposes how the ions follow a strain or a field, and directions in which it slides are pinned. That can leave one cell's modulus a fifth too high. The moduli are Voigt's averages, an upper bound. Neighbours are counted within 1.32 times the cation's usual distance to its three nearest anions, and their means are over the cations. The mean bond length averages each kind of bond's median. The formation energy is from the elements' crystals and molecules, whose runs had their own cutoff and k-meshes, with no correction. The electrons' responses are plain r²SCAN's. The spectrum is of independent electrons on a finer mesh, with the empty bands raised by HSE06's shift. Tauc's line is fitted where α is 30,000 to 200,000 per cm, and no gap is given where it ends well below the cells' lowest transitions. The index is at 633 nm, from ε∞ in a finite field, with that spectrum's dispersion.", "check_against_measurements": {"summary": "Against measurements on dense films and bulk glasses of oxides and oxynitrides, this method's mean error, and its root-mean-square error in a change, were: density 1% low and 5% (45 cases); Young's modulus 18% low and 21% (29 cases); index 1% high and 3% (34 cases); dielectric constant κ 3% low and 37% (76 cases); Tauc gap 13% low and 23% (31 cases, and 1 with no value). Over amorphous materials of all sorts, they were 1% high and 2% for 50 bond lengths, and 1% high and 13% for 53 coordination numbers. No formation energy or thermal conductivity was compared.", "properties": {"density": {"bar": "met", "least_change_taken_as_resolved": "12%"}, "Young's modulus": {"bar": "missed, with an error in a change of 21% (23% among films), against a bar of 11% and 64% for predicting no change", "least_change_taken_as_resolved": "26%"}, "refractive index": {"bar": "missed, with an error in a change of 4.1% among films, against a bar of 3.5% and 19% for predicting no change", "least_change_taken_as_resolved": "7%"}, "dielectric constant κ": {"bar": "missed, with an error in a change of 37% (45% among films), against a bar of 15% and 90% for predicting no change", "least_change_taken_as_resolved": "57%"}, "Tauc gap": {"bar": "missed, with an error in a change of 23%, against a bar of 9% and 39% for predicting no change", "least_change_taken_as_resolved": "26%"}, "mean bond length": {"bar": "missed, with an error in a change of 2.7% among films, against a bar of 2% and 22% for predicting no change", "least_change_taken_as_resolved": "4%"}, "mean coordination number": {"bar": "missed, with an error in a change of 13% (15% among films), against a bar of 10% and 69% for predicting no change", "least_change_taken_as_resolved": "17%"}}}, "known_limit": "In the comparison with measurements, five of nine films with much La or Zr had a calculated κ of 1.6 to 1.8 times the measured one, though two of LaLuO₃ had a third too little. So a rise in κ that comes from adding either may not be real.", "density_g_per_cm3": {"mean": 4.966, "standard_error": 0.037, "cells": 6}, "youngs_modulus_gpa": {"mean": 95.85, "standard_error": 4.791, "cells": 6}, "refractive_index": {"mean": 2.001, "standard_error": 0.01, "cells": 4}, "static_dielectric_constant": {"mean": 20.29, "standard_error": 1.046, "cells": 4}, "tauc_gap_ev": {"mean": 5.286, "standard_error": 0.056, "cells": 4}, "mean_coordination": {"mean": 6.335, "standard_error": 0.028, "cells": 6}, "mean_bond_length_angstrom": {"mean": 2.313, "standard_error": 0.003, "cells": 6}, "formation_energy_ev_per_atom": {"mean": -3.531, "standard_error": 0.003, "cells": 6}, "reuss_lower_bound_on_youngs_modulus_gpa": 87.521, "neighbours": {"O": {"Sr": {"number": 1.745, "median_distance_angstrom": 2.577}, "Zr": {"number": 2.215, "median_distance_angstrom": 2.106}}, "Sr": {"O": {"number": 6.978, "median_distance_angstrom": 2.577}}, "Zr": {"O": {"number": 5.906, "median_distance_angstrom": 2.106}}}, "spectrum": {"note": "Near and below the gap it includes the defect states that so fast a quench leaves.", "photon_energy_ev": [4.3, 4.8, 5.3, 5.8, 6.3, 6.8, 7.3, 7.8, 8.3], "epsilon_2": [0.0, 0.001, 0.05, 0.485, 1.797, 3.499, 4.625, 5.025, 4.877]}, "notes_on_the_results": {"remarks": ["HSE06's highest filled and lowest empty levels at Γ, which may be a defect's, lie 5.02, 4.87, 4.96, 5.16 eV apart in the cells. It puts the six levels on each side of the gap 1.10 eV further apart, on average, than r²SCAN does.", "Tauc's line is fitted to the cells' mean r²SCAN spectrum of independent electrons, raised by that much, where α is 30,000 to 200,000 cm⁻¹. α first reaches 10,000 cm⁻¹ at 5.40 eV and 100,000 cm⁻¹ at 6.00 eV.", "The cells' own indices are 1.997, 2.029, 1.993, 1.985, and those cells' mean density is 4.998 g/cm³."]}, "run_times": ["melt and quench on the learned potential PET-MAD-S 1.6 (with VASP's single points, to correct its pressure), 6 runs (99 to 101 atoms): 3,322 to 7,660 s each on 4 vCPUs (AMD EPYC, Intel Xeon).", "r²SCAN+rVV10 relaxation in VASP, 6 runs (99 to 101 atoms): 293 to 889 s each on 16 vCPUs (AMD EPYC, Intel Xeon).", "r²SCAN response to a field in VASP, 4 runs (99 to 101 atoms): 1,334 to 3,180 s each on 16 vCPUs (AMD EPYC, Intel Xeon).", "r²SCAN+rVV10 force constants in VASP, 4 runs (99 to 101 atoms): 564 to 1,047 s each on 16 vCPUs (AMD EPYC, Intel Xeon).", "r²SCAN+rVV10 elastic constants in VASP, 6 runs (99 to 101 atoms): 762 to 1,721 s each on 16 vCPUs (AMD EPYC, Intel Xeon).", "HSE06 levels in VASP, 4 runs (99 to 101 atoms): 311 to 432 s each on 16 vCPUs (AMD EPYC, Intel Xeon).", "r²SCAN optical spectrum in VASP, 4 runs (99 to 101 atoms): 752 to 1,433 s each on 16 vCPUs (AMD EPYC)."]}